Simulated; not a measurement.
{"formula": "ZrTiSe3", "space_group": "C2/m", "property": "orbital make-up of the electronic states", "method": {"name": "r²SCAN, with Löwdin's projections of the states", "program": "our DFT code", "known_error": "In our tests on 61 crystals, our DFT code and VASP agreed within 0.05 eV on a centre and 1 point on a share nine times in ten, but another choice of orbitals often changes a share by 10 to 60% of itself, and typically moves a centre by 0.1 eV, or by 0.3 for an early metal's d and 0.7 for a metal's p."}, "notes": ["Our DFT code projects the states on free atoms' orbitals, made orthogonal by Löwdin's method, and our own script averages over energy, so counts and shares are approximate.", "A shell's centre is the mean energy of the middle 80% of its filled states, over all its element's atoms, and its marks are the means around their 10% and 90% points. Its count includes its share of the bonds, so a formally empty shell has one too.", "Energies are from the Fermi level, and states are counted down to −17 eV. A shell may have gaps between its marks, so its centre is a mean and needn't be a level. Weight in a distant band can pull a mark far out, and the centre too.", "Densities of states are of both spins, and are converged to about 5%, except beside narrow peaks and in dips. Those at the Fermi level are averaged over about 0.1 eV, so beside a steep edge they take in its tail.", "The rest of the states lies in shells that aren't named, such as most elements' outer s, or in no orbital, as between the atoms. Most metals' empty p shells aren't projected on, so their neighbours' counts and shares take in part of that weight.", "These states are calculated without spin–orbit coupling, which would split Se 4p.", "The remaining notes are on the crystal's structure and ground state.", "Without a U, r²SCAN can turn an insulating sulfide or selenide with moments into a metal, as r²SCAN did GaV₄S₈ in our tests, though most such metals had no gap in HSE06 either.", "r²SCAN can give a metal moments that are too large, or that the real one lacks, and can choose the wrong order."], "structure": {"cell": {"a": 6.501, "b": 11.341, "c": 6.45, "beta": 110}, "sites": [["Zr", "4g", 0, 0.1634, 0], ["Ti", "4h", 0, 0.3326, 0.5], ["Se", "4i", 0.2615, 0, 0.2549], ["Se", "8j", 0.2476, 0.1646, 0.7416]], "relaxed_in": "r²SCAN", "starting_structure": "a calculated one from the Alexandria database"}, "values": {"filled_shells": {"Zr 4d": {"electrons_per_atom": 2.9, "centre_eV": null, "lower_mark_eV": null, "upper_mark_eV": -0.5}, "Ti 3d": {"electrons_per_atom": 2.8, "centre_eV": -2.4, "lower_mark_eV": -6.4, "upper_mark_eV": -0.2}, "Se 4p": {"electrons_per_atom": 4.6, "centre_eV": -3.94, "lower_mark_eV": -5.6, "upper_mark_eV": -2.2}}, "states_at_the_fermi_level_per_eV_per_atom": 0.43, "mean_states_per_eV_per_atom_in_ranges_from_the_fermi_level": {"−1.5 to 0 eV": 0.27, "−0.3 to 0 eV": 0.51, "0 to 0.3 eV": 0.51, "0 to 1.5 eV": 0.81}, "shares_at_the_fermi_level_percent": {"Ti 3d": 57, "Zr 4d": 24, "Se 4p": 16, "the rest": 3}, "states_at_the_fermi_level_per_eV_per_atom_of_its_element": {"Zr 4d": 0.52, "Ti 3d": 1.22, "Se 4p": 0.11}}, "ground_state": {"method": "r²SCAN", "program": "our DFT code", "energy_above_hull_meV_per_atom": 70, "magnetic_order": "antiferromagnetic"}, "notes_on_the_results": {"notes": ["Part of Zr 4d lies far down, among the s bands, which pull its lower mark down to −9.6 eV, and can pull its centre too, which comes out at −3.77 eV, so neither is given as a value.", "Within 1.5 eV of the Fermi level the density of states, per eV and atom and averaged over about 0.1 eV, is highest (1.39) at +1.40 eV. Within 1.5 eV of the Fermi level it is lowest (0.007) at −1.25 eV."]}, "run_times": {"this_property": ["Our DFT code, r²SCAN single point with density of states (10 atoms, 294 k-points, 1,584-point k-mesh for the density of states, spin-polarised): 6.0 min on 16 vCPUs (Intel Xeon)."]}}